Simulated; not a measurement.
{"formula": "Mg2CdSe3", "space_group": "Cc", "property": "point defect", "of": {"defect": "Co on Mg's site", "site": ["Mg", "4a", 0, 0.0828, 0]}, "method": {"name": "HSE06 supercell at one k-point, with the atoms held where r²SCAN+rVV10 left them after a search in PBEsol, and corrected for its size", "program": "VASP 6.6.1, with our DFT code for the band gap and the permittivities, and pydefect 0.10.1 for the correction", "known_error": "Twelve levels of V to Ni in five semiconductors, none an oxide or halide, lay 0.2 eV too near the valence band on average and up to 0.75."}, "notes": ["VASP then ran HSE06 on four of the defect's structures and on the perfect cell, with the atoms held. Those are the states that were stable in r²SCAN or might become so, with any other spin that lay lowest in PBEsol but that neither of the two could hold, and the hybrid hasn't tested any other charge. The valence-band top is the perfect cell's highest level, moved by r²SCAN's step from its k-point to the true top, and the gap of 2.9 eV is HSE06's by our DFT code.", "Where Co has a partly filled d or f shell, its levels are less sure, since its structures and spins come from semilocal functionals, and a hybrid too can misplace such a shell.", "Only the nearest neighbours are listed, so longer bonds may be left out.", "The remaining notes are on the crystal's structure and ground state.", "The gap in r²SCAN+rVV10 is typically 20 to 30% too narrow, by our tests."], "caution": "Some of these results are doubtful; see the notes after them.", "structure": {"cell": {"a": 7.327, "b": 12.691, "c": 7.33, "beta": 109.48}, "sites": [["Mg", "4a", 0, 0.0828, 0], ["Mg", "4a", 0.0017, 0.2488, 0.5], ["Cd", "4a", 0.0019, 0.415, 0.001], ["Se", "4a", 0.3707, 0.0874, 0.1184], ["Se", "4a", 0.373, 0.2552, 0.6287], ["Se", "4a", 0.385, 0.4168, 0.129]], "relaxed_in": "r²SCAN+rVV10", "starting_structure": "a calculated one from the Alexandria database"}, "values": {"host_band_gap_eV": 2.88, "stable_charges": [0], "transition_levels": []}, "ground_state": {"method": "r²SCAN+rVV10", "program": "our DFT code", "energy_above_hull_meV_per_atom": 17, "magnetic_order": "none"}, "notes_on_the_results": {"notes": ["Charges from +3 to −1 were calculated, in a supercell of 48 atoms whose images lie 11.2 Å apart. There, at one mean-value k-point, away from Γ, VASP relaxed 25 defect structures with PBEsol, and then, with r²SCAN+rVV10, the best at each charge that the defect held. A relaxation stops, often at its first step in the second functional, once it is predicted to gain under 4 meV more in the first or 8 meV in the second, and that gain is counted. One that runs out of steps may have up to 50 meV left. The size correction (after Kumagai and Oba) uses a static permittivity of 7.5. Of two sites it is on the one that is lowest at a charge of +1, by 0.01 eV in PBEsol. Its other charges were started only there, and on another site its levels may differ.", "The defect is neutral at every Fermi level, with no level found in the gap. No positive state was found to be stable in the gap (though the crossing (+1/0) lies only 0.19 eV inside the valence band). No negative state was found to be stable in the gap (though the crossing (0/−1) lies only 0.19 eV inside the conduction band).", "Counting from the valence-band top, the study from r²SCAN+rVV10's energies, in the same gap, has (+1/0) at 0.34 eV; (0/−1) at 2.80 eV.", "At a charge of 0, with three unpaired electrons and 94% of the atoms' spin on one Co, it has 4 Se at 2.44 Å, where Mg had 4 Se at 2.56 Å.", "HSE06 often makes so wide a gap too narrow, by a few tenths of an eV or, in the widest, by over 2 eV, so levels may lie further from one edge or both than is given, and one just inside the true gap may be missed."]}, "run_times": {"this_property": ["Our DFT code, r²SCAN single point, 2 runs (12 atoms): 19 s (36 k-points) and 56 s (5×5×5 k-mesh) on 4 vCPUs (Intel Xeon).", "Our DFT code, r²SCAN single point with band energies, 2 runs (12 atoms, 36 k-points): 28 s (bands at 13 k-points) and 73 s (bands at 78 k-points) on 4 vCPUs (Intel Xeon).", "Our DFT code, HSE06 single point with band energies (12 atoms, 36 k-points, bands at 1 k-point): 2.1 min on 16 vCPUs (AMD EPYC).", "Our DFT code, r²SCAN single point with band energies (12 atoms, 4×4×4 k-mesh, bands at 4 k-points): 20 s on 4 vCPUs (AMD EPYC).", "Our DFT code, r²SCAN DFPT Γ-point phonons, permittivity and Born charges with their ground state (12 atoms, 60 k-points, further k-points of its own for the field's response): 1.8 min on 16 vCPUs (AMD EPYC).", "pydefect, finite-size charge corrections, 32 runs: 1 to 3 s each on 4 vCPUs (AMD EPYC), summing to 71 s.", "Its runs, timed or not, include those on the perfect crystal, and the semilocal search for the defect's structures."]}}